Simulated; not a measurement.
{"material": "amorphous SiO₂/largely crystalline HfO₂ with an oxide layer of 75% Lu and 25% Zr", "family": "dipole layers between amorphous silica and largely crystalline hafnia", "design": {"dopant": "Lu", "codopant": "Zr", "share": 25}, "added_cations_1e14_per_cm2": {"Lu": 5.44, "Zr": 1.81}, "method": "Learned potentials made this structure. NEP89 quenched the two films, and PET-MAD relaxed them, and then, with every mass set to 25 u, melted the middle of the stack at 5000 K, held it at 3200 K for 4.5 ps, cooled it to 1400 K in 9 ps and then to 100 K, and relaxed it. r²SCAN at 500 eV (PAW, Γ point, dipole correction) then relaxed it for up to 12 steps, towards 0.12 eV/Å. Atoms tagged 0 stayed where the potentials put them, and those tagged 2 moved as one body. The undoped stacks' and crystalline oxides' values were calculated beforehand in the DFT code, with the same PAW files. A threshold shift is the vacuum step of a blank, which is the same stack with a layer of HfO₂, less this stack's.", "check_against_measurements": "This method missed its check: for six elements, differences between mean shifts were 0.32 V off, where 0.25 was allowed and predicting no change gives 0.44. That supports a large change's direction, and not its size. The other quantities are unchecked. No measured shift was compared for Lu. No measured shift was compared for Zr.", "limits": "There is no silicon channel, gate metal or fixed charge, and the layer was put at the interface by hand. The potentials have no explicit long-range electrostatics. PET-MAD's energies favour large dipoles more than r²SCAN's do, so it probably exaggerates differences between layers. The slab's free faces can set its gap. The melt's height is fixed by an assumed volume for each oxide, which the added thickness mostly repeats.", "note": "This is one small glass. Its step scatters from glass to glass by 0.6 to 1.2 V, depending on the layer, so only the mean of many is a prediction. A state's shares are as the DFT code divides it among the atoms, and another division would give other shares.", "zero_of_the_shifts": "The blank only adds HfO₂ to HfO₂, which should shift nothing, yet its vacuum step lies 0.26 ± 0.05 V from that of the stack with no layer, for an unknown cause. So the zero of these shifts is unsure by about that much, and those from the blank were mostly more negative than the measured ones. This layer's mean shift is negative from the blank and positive from the stack with no layer, so the calculation doesn't show which way it moves a threshold.", "threshold_shift_of_all_cells_V": {"mean": -0.255, "standard_error": 0.071, "cells": 127, "mean_from_the_stack_with_no_layer": 0.009}, "r2SCAN": {"vacuum_step_hafnia_less_silica_eV": -1.837, "slab_gap_eV": 3.992, "highest_filled_state_shares": {"O": 0.89, "Si": 0.02, "Hf": 0.0, "Lu": 0.09, "Zr": 0.0}, "lowest_empty_state_shares": {"O": 0.4, "Si": 0.0, "Hf": 0.6, "Lu": 0.0, "Zr": 0.0}, "threshold_shift_V": 0.472, "largest_force_left_eV_per_angstrom": 0.119, "dopants": {"Lu": {"effective_coordination_number": 5.13, "oxygen_bond_angstrom": 2.197, "share_of_its_oxygens_on_Si": 0.46, "share_of_its_oxygens_on_Hf": 0.58}, "Zr": {"effective_coordination_number": 4.76, "oxygen_bond_angstrom": 2.057, "share_of_its_oxygens_on_Si": 0.78, "share_of_its_oxygens_on_Hf": 0.22}}, "Si_O_Si_bridges": 39, "oxygens_on_one_Si": 18, "O_O_bonds": 0}, "structure_from_the_learned_potentials": {"cell_angstrom": [10.5, 10.5, 29.0], "elements": "O O O O O Si Si O Si Si Si Si O O O O O O Si O O O Si O Si Si O Si Si O O O O O O Si O O O O Si O O O O Si Si Si O O O Si Si Si O O O O O O O Si O O O Si O O Si Si O O Hf O O O Hf Hf O O O O Hf O O Hf O O Hf O Hf O O O Hf O O O O O Hf Hf O O O O O O O Hf O O O O O O O Hf Hf Hf Hf O O O O O Hf O O Hf Hf O O Hf Hf O O Hf Hf O Hf Hf O O Lu Lu O O O O O Zr Lu O Lu O Lu O Zr O O Lu O O O", "tags": "000111011101001011000011101100111010001100010100101011000010011110001111122112112121112111222211122221122222211211121122211122222212112112111221111111111111111111111", "positions_angstrom": [[0.65, 7.372, 8.572], [7.923, 1.244, 8.8], [8.606, 9.774, 5.787], [1.24, 3.957, 10.311], [2.983, 0.085, 10.866], [7.842, 6.843, 9.99], [7.054, 9.508, 6.23], [8.128, 5.541, 10.926], [8.007, 2.848, 9.137], [5.172, 7.268, 10.738], [3.577, 5.791, 7.162], [4.497, 10.009, 10.719], [9.646, 9.429, 8.095], [1.666, 3.479, 5.235], [9.123, 7.797, 10.095], [0.365, 2.667, 7.333], [1.705, 2.602, 15.185], [2.302, 7.376, 13.454], [6.63, 6.561, 6.965], [2.725, 1.775, 6.857], [2.504, 6.864, 6.563], [7.392, 6.573, 8.41], [2.796, 1.434, 15.006], [2.143, 0.037, 14.529], [4.971, 6.138, 16.494], [6.426, 0.661, 8.538], [5.415, 0.456, 9.764], [0.095, 3.019, 11.044], [10.016, 9.482, 6.527], [9.395, 3.806, 5.462], [9.256, 3.032, 10.114], [6.728, 7.734, 10.833], [3.623, 1.11, 16.399], [0.58, 0.2, 6.344], [5.93, 4.093, 12.087], [1.262, 1.297, 7.346], [8.175, 3.65, 7.776], [7.003, 2.709, 5.536], [6.56, 3.356, 9.737], [3.891, 3.732, 10.348], [0.353, 3.848, 6.187], [1.536, 0.612, 8.775], [5.041, 6.431, 7.254], [5.04, 3.483, 18.264], [3.737, 4.37, 6.416], [3.172, 6.362, 12.616], [5.783, 1.675, 5.845], [3.136, 2.977, 5.851], [3.606, 7.023, 16.402], [4.432, 2.27, 5.118], [1.547, 6.296, 18.244], [7.929, 3.869, 6.189], [2.631, 4.772, 10.06], [1.472, 0.294, 10.348], [6.676, 9.743, 7.803], [6.801, 7.912, 6.06], [5.627, 1.62, 7.48], [6.175, 0.134, 5.404], [5.308, 5.787, 10.077], [0.434, 5.36, 6.803], [0.163, 8.031, 6.11], [10.289, 8.539, 9.299], [0.609, 9.412, 10.393], [4.746, 8.987, 14.941], [3.518, 4.971, 13.346], [0.928, 6.899, 7.016], [2.892, 5.455, 8.594], [7.207, 5.324, 6.078], [5.44, 4.208, 10.539], [7.467, 1.689, 14.943], [2.627, 6.009, 11.121], [6.923, 0.16, 14.625], [8.568, 5.318, 19.803], [1.527, 0.05, 21.869], [10.272, 8.155, 23.879], [6.762, 6.482, 20.176], [8.283, 6.635, 15.287], [3.275, 1.467, 22.352], [7.5, 9.299, 17.207], [10.294, 1.118, 20.26], [6.776, 0.097, 23.824], [10.112, 3.968, 19.773], [10.273, 6.715, 22.355], [4.99, 4.742, 15.739], [3.308, 3.872, 20.09], [6.74, 7.754, 18.377], [5.023, 7.83, 22.065], [10.293, 6.526, 20.171], [1.463, 10.277, 19.644], [6.788, 1.244, 20.248], [5.024, 9.303, 23.454], [8.535, 5.301, 21.87], [3.274, 0.097, 23.825], [8.521, 7.827, 22.068], [10.384, 2.517, 18.351], [3.338, 6.385, 20.157], [7.085, 3.961, 19.578], [6.77, 8.156, 23.882], [5.024, 2.581, 22.062], [6.775, 5.346, 23.824], [5.024, 4.052, 23.452], [1.584, 4.922, 19.749], [6.45, 6.866, 16.31], [10.277, 5.346, 23.829], [3.274, 5.348, 23.827], [3.275, 8.157, 23.88], [8.535, 0.05, 21.87], [1.526, 5.3, 21.87], [10.276, 0.095, 23.827], [10.468, 7.56, 18.199], [9.858, 7.843, 16.267], [8.524, 2.578, 22.067], [1.611, 3.605, 18.23], [7.019, 6.038, 13.735], [4.661, 7.117, 12.297], [1.523, 7.828, 22.068], [5.06, 6.168, 18.182], [3.216, 7.589, 18.492], [3.272, 6.718, 22.354], [6.772, 6.717, 22.355], [1.524, 9.302, 23.454], [9.635, 3.475, 16.846], [3.245, 1.045, 20.136], [9.282, 5.15, 14.416], [5.029, 0.054, 21.869], [10.276, 2.906, 23.876], [8.524, 9.301, 23.454], [6.772, 2.907, 23.878], [1.527, 2.578, 22.065], [1.526, 4.052, 23.454], [8.509, 10.499, 19.791], [3.276, 2.906, 23.879], [8.52, 6.582, 18.154], [5.024, 4.85, 19.778], [6.773, 1.468, 22.354], [10.034, 9.196, 19.329], [8.568, 1.352, 18.31], [8.528, 4.052, 23.454], [4.939, 10.143, 19.839], [6.868, 9.177, 19.84], [6.684, 2.311, 18.413], [10.276, 1.465, 22.352], [5.025, 5.303, 21.868], [3.191, 9.055, 19.956], [2.708, 8.605, 15.031], [6.148, 8.664, 13.44], [10.0, 3.509, 12.487], [0.726, 1.509, 11.134], [4.356, 8.474, 10.039], [5.23, 0.878, 18.329], [9.076, 1.39, 15.032], [8.029, 4.655, 12.736], [10.293, 3.215, 14.874], [7.157, 2.985, 14.0], [5.469, 10.405, 16.371], [4.933, 8.79, 18.107], [8.86, 9.739, 15.674], [6.697, 1.929, 16.369], [4.959, 3.793, 13.967], [4.037, 2.095, 14.086], [1.665, 8.807, 17.935], [3.257, 2.265, 18.297], [1.313, 1.033, 18.153], [8.186, 8.323, 14.289], [5.254, 9.905, 12.106]]}, "structure_after_r2SCAN": {"cell_angstrom": [10.5, 10.5, 29.0], "elements": "O O O O O Si Si O Si Si Si Si O O O O O O Si O O O Si O Si Si O Si Si O O O O O O Si O O O O Si O O O O Si Si Si O O O Si Si Si O O O O O O O Si O O O Si O O Si Si O O Hf O O O Hf Hf O O O O Hf O O Hf O O Hf O Hf O O O Hf O O O O O Hf Hf O O O O O O O Hf O O O O O O O Hf Hf Hf Hf O O O O O Hf O O Hf Hf O O Hf Hf O O Hf Hf O Hf Hf O O Lu Lu O O O O O Zr Lu O Lu O Lu O Zr O O Lu O O O", "tags": "000111011101001011000011101100111010001100010100101011000010011110001111122112112121112111222211122221122222211211121122211122222212112112111221111111111111111111111", "positions_angstrom": [[0.65, 7.372, 8.572], [7.923, 1.244, 8.8], [8.606, 9.774, 5.787], [1.277, 3.888, 10.201], [3.013, 0.028, 10.856], [7.876, 6.824, 9.965], [7.054, 9.508, 6.23], [8.217, 5.481, 10.798], [8.023, 2.839, 9.13], [5.178, 7.224, 10.698], [3.577, 5.791, 7.162], [4.53, 9.956, 10.698], [9.646, 9.429, 8.095], [1.666, 3.479, 5.235], [9.117, 7.822, 10.096], [0.365, 2.667, 7.333], [1.914, 2.453, 15.151], [2.35, 7.244, 13.496], [6.63, 6.561, 6.965], [2.725, 1.775, 6.857], [2.504, 6.864, 6.563], [7.392, 6.573, 8.41], [2.973, 1.273, 14.841], [2.234, -0.101, 14.433], [5.336, 5.999, 16.246], [6.426, 0.661, 8.538], [5.415, 0.446, 9.758], [0.154, 2.982, 10.975], [10.016, 9.482, 6.527], [9.395, 3.806, 5.462], [9.281, 2.983, 10.103], [6.749, 7.66, 10.856], [3.951, 0.954, 16.139], [0.58, 0.2, 6.344], [5.99, 4.192, 12.014], [1.262, 1.297, 7.346], [8.175, 3.65, 7.776], [7.003, 2.709, 5.536], [6.569, 3.327, 9.711], [3.924, 3.709, 10.327], [0.353, 3.848, 6.187], [1.536, 0.612, 8.775], [5.041, 6.431, 7.254], [5.454, 3.334, 18.005], [3.737, 4.37, 6.416], [3.209, 6.262, 12.608], [5.783, 1.675, 5.845], [3.136, 2.977, 5.851], [3.959, 6.845, 16.186], [4.432, 2.27, 5.118], [1.928, 6.166, 17.99], [7.929, 3.869, 6.189], [2.652, 4.734, 10.035], [1.508, 0.263, 10.34], [6.676, 9.743, 7.803], [6.801, 7.912, 6.06], [5.627, 1.62, 7.48], [6.175, 0.134, 5.404], [5.313, 5.774, 9.98], [0.434, 5.36, 6.803], [0.163, 8.031, 6.11], [10.295, 8.541, 9.296], [0.624, 9.398, 10.393], [4.985, 8.87, 14.776], [3.556, 4.849, 13.31], [0.928, 6.899, 7.016], [2.892, 5.455, 8.594], [7.207, 5.324, 6.078], [5.465, 4.218, 10.474], [7.699, 1.636, 14.645], [2.602, 5.933, 11.132], [7.18, 0.102, 14.355], [8.987, 5.181, 19.501], [1.945, -0.105, 21.587], [10.689, 8.0, 23.597], [7.198, 6.343, 19.894], [8.615, 6.698, 15.1], [3.692, 1.312, 22.07], [7.892, 9.147, 16.922], [10.693, 0.99, 19.977], [7.194, -0.058, 23.542], [10.526, 3.823, 19.553], [10.69, 6.56, 22.073], [5.353, 4.604, 15.494], [3.714, 3.733, 19.814], [7.138, 7.623, 18.113], [5.441, 7.675, 21.783], [10.681, 6.393, 19.886], [1.864, 10.138, 19.369], [7.234, 1.114, 19.969], [5.442, 9.148, 23.172], [8.952, 5.146, 21.587], [3.691, -0.058, 23.543], [8.938, 7.672, 21.785], [10.778, 2.383, 18.124], [3.749, 6.236, 19.897], [7.511, 3.824, 19.293], [7.188, 8.001, 23.6], [5.441, 2.426, 21.78], [7.193, 5.191, 23.542], [5.442, 3.898, 23.17], [1.982, 4.782, 19.482], [6.775, 6.787, 16.067], [10.694, 5.191, 23.547], [3.692, 5.193, 23.545], [3.692, 8.002, 23.598], [8.952, -0.105, 21.587], [1.944, 5.145, 21.588], [10.694, -0.06, 23.545], [10.868, 7.454, 17.901], [10.281, 7.848, 15.993], [8.942, 2.424, 21.785], [1.994, 3.463, 17.972], [7.315, 6.193, 13.513], [4.675, 7.014, 12.247], [1.941, 7.673, 21.786], [5.456, 6.019, 17.93], [3.617, 7.427, 18.24], [3.69, 6.563, 22.072], [7.189, 6.562, 22.073], [1.942, 9.148, 23.172], [9.89, 3.397, 16.726], [3.658, 0.901, 19.87], [9.446, 5.1, 14.32], [5.446, -0.101, 21.587], [10.693, 2.751, 23.594], [8.942, 9.146, 23.172], [7.19, 2.752, 23.596], [1.944, 2.423, 21.783], [1.944, 3.897, 23.172], [8.912, 10.345, 19.507], [3.694, 2.751, 23.596], [8.926, 6.468, 17.822], [5.44, 4.693, 19.507], [7.191, 1.314, 22.071], [10.474, 9.059, 19.067], [8.982, 1.144, 17.987], [8.945, 3.897, 23.172], [5.331, 9.996, 19.563], [7.278, 9.042, 19.571], [7.111, 2.178, 18.133], [10.693, 1.31, 22.07], [5.443, 5.148, 21.586], [3.566, 8.912, 19.68], [2.918, 8.507, 15.013], [6.403, 8.528, 13.25], [10.133, 3.533, 12.415], [0.77, 1.476, 11.137], [4.391, 8.436, 9.988], [5.64, 0.745, 18.075], [9.318, 1.418, 14.704], [8.164, 4.65, 12.635], [10.545, 3.21, 14.724], [7.281, 2.917, 13.729], [5.815, 10.262, 16.12], [5.328, 8.643, 17.872], [9.256, 9.763, 15.409], [7.016, 1.846, 16.111], [5.023, 3.626, 13.767], [4.095, 1.93, 13.796], [2.1, 8.662, 17.576], [3.658, 2.123, 18.037], [1.709, 0.884, 17.889], [8.524, 8.371, 14.069], [5.322, 9.8, 12.054]]}, "run_times": ["melt and quench of 2 cells with the learned potential PET-MAD, 64 runs (165 atoms): 2,137 to 4,841 s each on 4 vCPUs (AMD EPYC, Intel Xeon).", "r²SCAN relaxation, 127 runs (165 atoms): 140 to 736 s each on 16 vCPUs (AMD EPYC, Intel Xeon).", "HSE06 single point, 4 runs (165 atoms): 404 to 910 s each on 16 vCPUs (AMD EPYC, Intel Xeon)."]}